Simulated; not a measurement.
{"formula": "Li6AgU2N6", "space_group": "P-31c", "property": "magnetic ground state among collinear orders", "method": {"name": "r²SCAN", "program": "dft", "known_error": "On compounds of Ce, Yb and the actinides in our tests, it told rightly whether a magnet has a net moment or is an antiferromagnet in 29 of 41, and gave moments to 30 of 43 that have no magnetic order. Its competing phases and elements may have used any of our builds. Put on one zero, their energies agreed within 0.13 meV per atom in nine of ten, but about one magnetic run in fifty ended in another state."}, "notes": ["The moments are spins alone, and a site's is that within a sphere whose radius is about 0.4 of its atom's shortest bond.", "A label such as U2 counts that element's sites, in the structure's order.", "A partly filled 5f shell has several states in r²SCAN, and a calculation can end in one that is up to 0.1 eV per atom above the lowest, with another gap and another ranking of the magnetic orders. An order of the 5f electrons can distort a crystal far more here than it really does: in our tests it strained a cubic one by 3.5%. In our tests against measurement, r²SCAN bound U₂N₃ too strongly, by 0.12 to 0.15 eV per atom, though it had UN's formation energy right.", "The moments on uranium are the spins alone, without the orbital moment, which opposes the spin and is usually as large or larger. The real moments on uranium, and their order, may be quite different, or they may vanish."], "caution": "Some of these results are doubtful; see the notes after them.", "structure": {"cell": {"a": 5.962, "c": 10.883}, "sites": [["Li", "12i", 0.0043, 0.3256, 0.0569], ["Ag", "2a", 0, 0, 0.25], ["U", "2c", "1/3", "2/3", 0.25], ["U", "2d", "2/3", "1/3", 0.25], ["N", "12i", 0.0069, 0.3777, 0.3647]], "relaxed_in": "r²SCAN", "starting_structure": "a calculated one, made by putting other elements into a structure from the Materials Project or the Crystallography Open Database and relaxing it with the learned potential PET-OMat"}, "values": {"magnetic_order": "antiferromagnetic", "kind_of_order_is_decided_in_this_method": true, "net_moment_μB_per_formula_unit": 0.0, "site_moments_μB": {"U2": [0.9, -0.9]}, "list_of_orders": [{"order": "the ground state's order (spins opposed in 2/3 of the U2–U2 pairs at 5.96 Å and 2/3 at 6.44 Å)", "energy_meV_per_magnetic_atom": -3.5}, {"order": "spins opposed in 2/3 of the U2–U2 pairs at 5.96 Å and half at 6.44 Å", "energy_meV_per_magnetic_atom": -3.5}, {"order": "spins opposed in 2/3 of the U2–U2 pairs at 5.96 Å and 1/3 at 6.44 Å", "energy_meV_per_magnetic_atom": -3.4}, {"order": "spins opposed in none of the U2–U2 pairs at 5.96 Å and all at 6.44 Å", "energy_meV_per_magnetic_atom": -0.3}, {"order": "parallel spins", "energy_meV_per_magnetic_atom": 0}]}, "ground_state": {"method": "r²SCAN", "program": "dft", "energy_above_hull_meV_per_atom": null}, "notes_on_the_results": {"notes": ["By their coarse meshes of k-points, the list's energies can be several meV off.", "The crystal's structure is within 0.1 Å of space group P-31m.", "The crystal's relaxation began in space group P-31m with 15 atoms in the primitive cell, and didn't keep that symmetry.", "Spins are opposed in 2/3 of the U2–U2 pairs at 5.96 Å and in 2/3 at 6.44 Å. The spins form alternating (2 −1 0) layers, 3.0 Å apart.", "This is the lowest state found from seven collinear starts. The list's distances and energies, per magnetic atom, are from rougher runs with fewer k-points, on the structure relaxed from parallel spins. With the full k-points, and relaxed only where that promised a gain, this state lies 3.5 meV per magnetic atom below parallel spins. Relaxing this order promised next to no gain, so its structure is the one to which the parallel start relaxed. The list leaves out further states, from −0.2 up. The atoms that count as magnetic here are half of the U.", "r²SCAN puts the filled 5f levels of uranium too high and the empty ones too low, so the real gap may be much wider than r²SCAN's. Spin–orbit coupling, which is left out, splits the 5f bands of uranium, and may change the band gap markedly.", "The f electrons can settle in several states here, and a plain start needn't reach the lowest. So after a first relaxation and search of the magnetic orders, the DFT code searched for it, on coarse settings and with no symmetry imposed. The r²SCAN structure and order were then found again, starting from that search's orbitals. A lower state may still exist, as in a larger cell. The starts and orders that this record tells of are the second search's. Each search of the orbitals was also tried with a negligible U, of 10⁻⁶ eV, which can change where it ends. The crystal isn't compared with competing phases, since their orbitals weren't searched in that way. The ground state wasn't run with spin–orbit coupling, since such a run can't be started from chosen orbitals here."]}}